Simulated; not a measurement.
{"formula": "AcTeBr", "space_group": "Pnma", "property": "electric field gradients and quadrupole couplings", "method": {"name": "r²SCAN+rVV10", "program": "dft", "known_error": "In our tests on 74 crystals, 83 quadrupole couplings of various elements lay typically 10% from the measured ones, and within 25% four times in five, though small ones can be far off."}, "notes": ["The gradients are for atoms at rest. Vzz is the tensor's principal value of largest size. A coupling is the size of eQVzz/h, for the isotope's tabulated quadrupole moment Q (Stone, IAEA, INDC(NDS)-0833, 2021).", "Spin–orbit coupling is left out, which can move the gradients at and beside Te. In our tests it moved some heavy elements' by next to nothing, and Bi's in Bi₂Se₃ by over half.", "We haven't compared a gradient at Ac with measurement, so the known error doesn't cover it.", "The remaining notes are on the crystal's structure and ground state.", "The gap in r²SCAN+rVV10 is typically 20 to 30% too narrow, by our tests.", "With spin–orbit coupling a gap in r²SCAN+rVV10 is usually too narrow, so it needn't be nearer the real one than the gap without."], "structure": {"cell": {"a": 8.339, "b": 4.742, "c": 9.95}, "sites": [["Ac", "4c", 0.2483, 0.25, 0.1333], ["Te", "4c", 0.0422, 0.25, 0.8289], ["Br", "4c", 0.1346, 0.25, 0.4405]], "relaxed_in": "r²SCAN+rVV10", "starting_structure": "a guess, made by putting other elements into another crystal's structure, and relaxing or resizing it with learned potentials"}, "values": {"sites": {"Ac": {"Vzz_1e21_V_per_m2": 2.21, "asymmetry": 0.45}, "Te": {"Vzz_1e21_V_per_m2": -8.14, "asymmetry": 0.06}, "Br": {"Vzz_1e21_V_per_m2": 7.96, "asymmetry": 0.19, "Vzz_axis": "at 44° to its shortest bond (to Ac)", "isotope": "79Br", "quadrupole_coupling_size_MHz": 59.4, "highest_NQR_line_MHz": 29.9}}}, "ground_state": {"method": "r²SCAN+rVV10", "program": "dft", "energy_above_hull_meV_per_atom": 0, "magnetic_order": "none"}, "notes_on_the_results": {"notes": ["By Löwdin's projections, Br's p orbital along the axis of Vzz holds 1.71 electrons, and the two across it 1.77 each on average. These counts move charge from anions to cations, so they compare only between sites with like neighbours, and to about 0.03 electron. In our tests an imbalance of under 0.2 electron followed the gradient poorly."]}, "run_times": {"this_property": ["r²SCAN+rVV10 single point with electric field gradients (12 atoms, 108 k-points): 60 s on 4 vCPUs (Intel Xeon).", "r²SCAN+rVV10 single point (12 atoms, 108 k-points): 98 s on 4 vCPUs (Intel Xeon).", "Together these used 11 vCPU-minutes."]}}